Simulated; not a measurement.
{"fragment": "Co(CH3N(CH2)CH2CH2N(CH3)CH3)Cl2", "formula": "CoC6H15N2Cl2", "face": "CoSi₂(110)", "about": "Part of a network of reactions for the thermal atomic layer deposition of CoSi2 on itself. The slab was cut from the crystal at rev-vdW-DF2's lattice (a = 5.349 Å), and is 7.6 Å thick, with its lowest 60% of atoms held and Co and Si outermost. In rev-vdW-DF2 its surface energy is 16% above that of the lowest face that was tried, (111), at chemical potentials midway between those of the film's equilibria with its two neighbouring solids. In rev-vdW-DF2's tests of this slab with Cl, CO and an adatom, a finer k-mesh than the energies' moved an energy of adsorption by up to 0.03 eV (1.8%), a wider cell (where the site was the same) by 0.02 eV (1.3%), and more held layers by 0.03 eV (1.8%), where the percentages are of those energies' mean size.", "method": "Plane-wave PAW DFT. rev-vdW-DF2 made the structures and vibrations, from starts that learned potentials proposed, and r²SCAN+rVV10, optB88-vdW and RPBE are single points on those structures. optB88-vdW is close kin to rev-vdW-DF2, so their agreement shows little, and RPBE has no dispersion, so it binds large fragments too weakly. A star marks what is adsorbed. Each fragment is alone in its cell on a clean face, where a film that grows is crowded and rough. Energies are electronic, with no zero-point energy unless they say so. The slab is Co40Si80, with its lowest 72 atoms held, in a cell of 1.62 nm² by 27.5 Å, with a dipole correction. Its k-mesh is 2×2 shifted for structures and 2×2 shifted for energies, which are extrapolated from a Gaussian smearing of 0.2 eV. Each energy had a search for lower electronic states. rev-vdW-DF2's also tested for a magnet, and the other methods have spin only where it found one. Free molecules and solids were relaxed in rev-vdW-DF2 too, in cells and meshes of their own, and each method has one cutoff for them and the slab. Atoms count as bonded within 1.22 times the sum of their covalent radii plus 0.1 Å, and hollows of different stacking aren't told apart. Wavenumbers are with the slab held still, so by the reduced mass the stretch of a bond to one of its atoms is too low, by up to about half where that atom is much the lighter.", "search": "The learned potential PET-MAD relaxed 112 starts, which were made by docking it at random sites. It then tried 96 changes to the lowest. Another learned potential relaxed 144 more starts. DFT relaxed 5 of the proposed structures. Its state came from none of those searches' starts, but from a second search or a saddle's descent.", "known_errors": ["Against 9 binding energies of H, O and small molecules on Ru, Rh and Ir, derived from measurements, the mean absolute error was 0.33 eV (29% of the mean size) in rev-vdW-DF2, 0.49 (43%) in r²SCAN+rVV10, 0.33 (29%) in optB88-vdW and 0.29 (25%) in RPBE. In rev-vdW-DF2, all of them were too strong. RPBE's error is mostly that of NH₃ and two alkanes, which it binds too weakly or not at all. In rev-vdW-DF2, 7 differences between them of over 0.2 eV (0.61 on average) were 25% off, and 100% had the right sign. So rev-vdW-DF2 missed our pass mark (0.2 eV and 25%, with differences under 50% off and 85% right in sign). Trends between faces are barely tested. No measured case had a halogen, a precursor or a large ligand, or was on Mo or a compound.", "In all 26 whole reactions that were checked against tabulated enthalpies (of metal halides, carbonyls and RuO₄), all four methods put the way from the gaseous precursor to the film too far uphill, by a mean 1.6 to 1.9 eV a molecule (47% to 57% of the mean size). Their spread doesn't show this error, and how it's shared among the steps is unknown.", "A random 75 early fragments were searched again, about three times as hard and from another seed. In rev-vdW-DF2 that found a state over 0.1 eV lower (3% of a mean formation energy) in 6 of them, by at most 0.8 eV. The larger ones among them had had about 50 to 65 starts on PET-MAD, where later ones have 112."], "first_starts_that_became_something_else_on_PET-MAD": {"Co(CH3N(CH2)CH2CH2N(CH3)CH3)Cl* + Cl*": 18, "Co(CH3N(CH2)CH2CH2N(CH3)CH3)* + 2 Cl*": 2, "CoH(CH3N(CH)CH2CH2N(CH3)CH3)Cl2*": 1}, "formation_energy_eV": {"reaction": "Co(solid) + 6 CH4(g) + 2 NH3(g) + 2 HCl(g) → Co(CH3N(CH2)CH2CH2N(CH3)CH3)Cl2* + 8.5 H2(g)", "rev-vdW-DF2": 2.47, "r²SCAN+rVV10": 2.88, "optB88-vdW": 2.22, "RPBE": 6.51, "range": "4.29 eV, 122% of their mean size (0.66 eV without RPBE)", "signs": "agree"}, "in_rev-vdW-DF2": {"bonded": "Co to 2 Co and 2 Si; C to 1 Si; N to 1 Si; Cl to 1 Co (×2)", "bonds_to_the_slab_Å": {"Co1–Si(s)": [2.17, 2.24], "Co1–Co(s)": [2.49, 2.56], "C2–Si(s)": [1.94], "N5–Si(s)": [2.1], "Cl25–Co(s)": [2.3], "Cl26–Co(s)": [2.29]}, "own_bonds_Å": {"C2–N5": 1.49, "N5–C6": 1.49, "N5–C10": 1.49, "C10–C13": 1.53, "Co1–N16": 2.3, "C13–N16": 1.49, "N16–C17": 1.48, "N16–C21": 1.48, "Co1–Cl25": 2.23, "Co1–Cl26": 2.25}, "bader_charge_e": -1.4, "bader_charges_e": {"Co1": 0.21, "C2": -0.34, "N5": -1.09, "C6": 0.28, "C10": 0.27, "C13": 0.3, "N16": -0.91, "C17": 0.29, "C21": 0.29, "Cl25": -0.52, "Cl26": -0.52}, "work_function_eV": {"clean": 5.1, "with_it": 4.06}, "d_band_centre_of_the_bonded_atoms_when_clean_eV": -1.15, "largest_move_of_a_slab_atom_Å": 0.38, "poses_and_their_eV_above_it_on_the_structures_mesh": [["Co to 2 Co and 2 Si; C to 1 Si; N to 1 Si; Cl to 1 Co (×2)", 0.0], ["Co to 2 Si; C to 1 Si; N to 1 Co; Cl to 1 Co; Cl to 1 Si", 0.76], ["Co to 1 Si; C to 1 Si; Cl to 1 Co; Cl to 1 Co and 1 Si", 0.99]], "structure_Å": "Co1 0.00 0.00 1.65; C2 -0.80 -4.64 1.68; H3 -1.29 -4.13 2.53; H4 -1.16 -5.68 1.66; N5 0.67 -4.70 1.84; C6 1.07 -5.67 2.89; H7 0.64 -5.38 3.86; H8 2.17 -5.70 2.96; H9 0.71 -6.67 2.61; C10 1.28 -3.36 2.08; H11 0.99 -2.74 1.21; H12 2.37 -3.50 2.05; C13 0.84 -2.63 3.34; H14 1.36 -3.04 4.23; H15 -0.24 -2.73 3.51; N16 1.12 -1.17 3.29; C17 0.63 -0.59 4.56; H18 0.86 0.48 4.58; H19 -0.45 -0.73 4.64; H20 1.13 -1.08 5.42; C21 2.57 -0.91 3.19; H22 2.75 0.17 3.19; H23 3.11 -1.38 4.03; H24 2.97 -1.31 2.24; Cl25 0.79 1.95 2.41; Cl26 -1.84 -1.14 2.24; Co(s) 1.13 1.74 0.14; Co(s) -1.22 -1.49 0.07; Si(s) 1.04 -0.62 -0.16; Si(s) -1.13 0.96 -0.03; Si(s) -1.32 -3.87 -0.03; Si(s) 1.30 -5.39 -0.05"}, "doubts": ["Some of these results are doubtful; see the notes after them."], "notes_on_the_results": {"doubts": ["In DFT 1 of its 5 starts didn't stay whole, and the lowest of those became Co(CH3N(CH2)CH2CH2N(CH3)CH3)Cl* + Cl*, so this minimum may be a high and short-lived one, whose energy is no guide to how strongly the face binds it."]}, "run_times": ["a search for a fragment's poses with the learned potential PET-MAD (146 atoms): 1,131 s on 16 vCPUs (AMD EPYC).", "relaxations with a learned potential, and not DFT (146 atoms): 49 s on one shared H100.", "rev-vdW-DF2 relaxation of a slab, 6 runs (120 to 146 atoms): 55 to 930 s each on 16 vCPUs (AMD EPYC, Intel Xeon).", "rev-vdW-DF2 single point on a slab, with a search for lower electronic states, 3 runs (120 to 146 atoms): 70 to 531 s each on 16 vCPUs (AMD EPYC, Intel Xeon).", "r²SCAN+rVV10 single point on a slab, with a search for lower electronic states, 2 runs (120 to 146 atoms): 239 to 249 s each on 16 vCPUs (AMD EPYC, Intel Xeon).", "optB88-vdW single point on a slab, with a search for lower electronic states, 2 runs (120 to 146 atoms): 33 to 62 s each on 16 vCPUs (AMD EPYC).", "RPBE single point on a slab, with a search for lower electronic states, 2 runs (120 to 146 atoms): 39 to 49 s each on 16 vCPUs (AMD EPYC).", "rev-vdW-DF2 force constants of an adsorbate by finite differences in the DFT code, 5 runs (146 atoms): 606 to 2,356 s each on 16 vCPUs (AMD EPYC, Intel Xeon)."]}